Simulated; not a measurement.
{"formula": "Lu4Hf3O12", "space_group": "P-1", "property": "vacancy", "of": {"defect": "O vacancy", "site": ["O", "2i", 0.1721, 0.4267, 0.5736], "charge": 0}, "method": {"name": "r²SCAN supercell, relaxed in a fixed cell", "program": "dft", "known_error": "In 25 pure metals the vacancy's energy was 0.3 eV from the measured one on average and up to 1.1 eV off, and O's in twelve oxides 0.8 eV and up to 1.9; no alloy or metallic compound was checked, and of magnetic compounds only two oxides, whose O vacancies were 0.3 and 0.9 eV too high."}, "notes": ["It is in a supercell of 114 atoms that repeats every 11.5 Å.", "In the compound the chemical potential of O is at most its element's, and wherever it is lower, the vacancy costs less by as much.", "Only the neutral defect was calculated, though in a crystal with a gap a charged one may cost less.", "An element's sites are numbered in the order in which the structure lists them.", "The values leave out spin–orbit coupling.", "The remaining notes are on the crystal's structure and ground state.", "The gap in r²SCAN is typically 20 to 30% too narrow, by our tests.", "With spin–orbit coupling a gap in r²SCAN is usually too narrow, so it needn't be nearer the real one than the gap without."], "values": {"formation_energy_with_its_atom_put_in_its_element_eV": 6.79, "the_same_with_no_atom_moved_eV": 6.86, "element_as": "O₂ molecules", "change_of_net_moment_muB": 0.0}, "structure": {"cell": {"a": 6.237, "b": 6.259, "c": 6.438, "alpha": 99.86, "beta": 98.75, "gamma": 99.48}, "sites": [["Lu", "2i", 0.3063, 0.1349, 0.6112], ["Lu", "2i", 0.3882, 0.6986, 0.8662], ["Hf", "1a", 0, 0, 0], ["Hf", "2i", 0.1509, 0.6039, 0.3291], ["O", "2i", 0.0284, 0.6771, 0.8864], ["O", "2i", 0.0822, 0.9185, 0.3075], ["O", "2i", 0.1721, 0.4267, 0.5736], ["O", "2i", 0.3157, 0.0699, 0.941], ["O", "2i", 0.4142, 0.5812, 0.1787], ["O", "2i", 0.4149, 0.8116, 0.5681]], "relaxed_in": "r²SCAN", "starting_structure": "a guess, made by putting other elements into another crystal's structure, and relaxing or resizing it with learned potentials"}, "ground_state": {"method": "r²SCAN", "program": "dft", "energy_above_hull_meV_per_atom": 0, "magnetic_order": "none"}, "notes_on_the_results": {"notes": ["Of the sites that DFT relaxed, the cheapest is O3.", "Relaxing moves the nearest atoms: 2 Hf by under 0.01 Å; 2 Lu by 0.02 Å inwards on average.", "The crystal's gap in r²SCAN is 5.04 eV, and the vacancy leaves 2.0 electrons in it, about 2.8 eV above the valence band. Its empty levels lie down to about 0.1 eV under the conduction band.", "A learned potential (PET-OMat) gave DFT its first guesses, and found no other low minimum by pushing the atoms around this vacancy. Also relaxed: O1, 0.11 eV higher (its largest move is O's 0.11 Å and its highest filled level lies about 3.0 eV above the valence band); O2, 0.15 eV higher (its largest move is O's 0.06 Å and its highest filled level lies about 2.8 eV above the valence band); O6, 0.16 eV higher (its largest move is O's 0.06 Å and its highest filled level lies about 3.1 eV above the valence band); O4, 0.23 eV higher; O5, 0.33 eV higher."]}, "run_times": {"this_property": ["The learned potential PET-OMat, relaxations of a supercell with a vacancy (113 atoms, 6 defect positions): 1.8 min on 16 vCPUs (AMD EPYC).", "r²SCAN relaxation in a fixed cell, 7 runs (4 k-points): from 74 s (114 atoms, 5 steps) to 2.5 min (113 atoms, 7 steps) on 16 vCPUs (Intel Xeon), summing to 14 min.", "r²SCAN single point, 21 runs (113 atoms): from 22 s (4 k-points) to 4.0 min (4 k-points, spin-polarised) on 16 vCPUs, summing to 40 min.", "r²SCAN single point, 2 runs (19 atoms): 17 s (24 k-points) and 60 s (72 k-points) on 4 vCPUs (Intel Xeon).", "Together these used 15 vCPU-hours.", "Its runs, timed or not, include those on the perfect crystal, but not any shared ones behind its element's energy."]}}